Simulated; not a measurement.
{"formula": "C26H40P2", "space_group": "P-1", "property": "band gap under pressure", "method": {"name": "r²SCAN+rVV10, from cells of slightly less and more volume with the shape and atoms relaxed, at 0 K", "program": "dft", "known_error": "In our tests of r²SCAN on nine mostly stiff crystals without moments, the gap's dE/d ln V was on average 1.0 eV from the measured one and its dE/dP 7 meV per GPa, though a soft crystal's error per GPa can be many times that."}, "notes": ["Its molecules, chains or layers are only weakly bound to one another, so the modulus, and any slope per GPa, is rough.", "The remaining notes are on the crystal's structure and ground state.", "In a crystal of molecules, the gap in r²SCAN+rVV10 was typically 35 to 45% narrower than by G₀W₀ in our tests."], "caution": "Some of these results are doubtful; see the notes after them.", "values": {"gap_slope_with_pressure_meV_per_GPa": -53.3, "gap_slope_with_log_volume_eV": 0.57, "least_direct_gap_slope_with_log_volume_eV": 0.55, "hydrostatic_bulk_modulus_GPa": 10.7}, "structure": {"cell": {"a": 6.923, "b": 7.146, "c": 12.605, "alpha": 89.74, "beta": 77.59, "gamma": 73.47}, "sites": [["C", "2i", 0.0149, 0.1997, 0.1021], ["C", "2i", 0.0376, 0.7532, 0.7865], ["C", "2i", 0.1081, 0.6939, 0.9638], ["C", "2i", 0.1643, 0.7901, 0.4545], ["C", "2i", 0.2131, 0.6011, 0.7425], ["C", "2i", 0.2789, 0.4358, 0.3893], ["C", "2i", 0.2864, 0.5422, 0.9204], ["C", "2i", 0.3323, 0.1156, 0.6612], ["C", "2i", 0.3414, 0.4946, 0.8075], ["C", "2i", 0.3425, 0.6232, 0.3915], ["C", "2i", 0.4229, 0.0101, 0.8389], ["C", "2i", 0.4202, 0.4455, 0.9961], ["C", "2i", 0.495, 0.0874, 0.7289], ["H", "2i", 0.0567, 0.1636, 0.2659], ["H", "2i", 0.0391, 0.8324, 0.4111], ["H", "2i", 0.0687, 0.7292, 0.051], ["H", "2i", 0.1006, 0.7461, 0.5346], ["H", "2i", 0.1496, 0.0791, 0.0671], ["H", "2i", 0.1533, 0.4553, 0.3466], ["H", "2i", 0.1895, 0.2259, 0.7009], ["H", "2i", 0.2125, 0.9193, 0.4673], ["H", "2i", 0.2239, 0.3969, 0.4722], ["H", "2i", 0.2524, 0.5665, 0.6554], ["H", "2i", 0.2849, 0.1166, 0.8863], ["H", "2i", 0.2939, -0.0213, 0.653], ["H", "2i", 0.3239, 0.4462, 0.0773], ["H", "2i", 0.383, 0.8752, 0.8279], ["H", "2i", 0.3846, 0.1594, 0.5794], ["H", "2i", 0.3633, 0.0212, 0.3144], ["H", "2i", 0.4073, 0.3132, 0.348], ["H", "2i", 0.4724, 0.5986, 0.4317], ["H", "2i", 0.4582, 0.0207, 0.1136], ["H", "2i", 0.5028, 0.2932, 0.9692], ["P", "2i", 0.4146, 0.6954, 0.2499]], "relaxed_in": "r²SCAN+rVV10", "starting_structure": "a measured one from the Crystallography Open Database"}, "ground_state": {"method": "r²SCAN+rVV10", "program": "dft", "energy_above_hull_meV_per_atom": 87, "band_gap_eV": 3.62, "magnetic_order": "none"}, "notes_on_the_results": {"notes": ["With 2% less and more volume (steps of 0.02 in ln V), and the shape and atoms relaxed, the pressure changes by +0.23 and −0.19 GPa, which is a bulk modulus of 10.7 GPa. Each 1% of volume changes a by 0.51%, b by 0.28% and c by 0.25%, and the angles too.", "The r²SCAN+rVV10 gap changes by −11 meV when squeezed and by +12 meV when stretched, so dE/d ln V is 0.57 eV and dE/dP is −53.3 meV per GPa.", "The gap stays direct, so the least direct gap has nearly the same slope.", "A slope of under 1 eV in the volume is within the method's error, so even its sign is unsure."]}, "run_times": {"this_property": ["r²SCAN+rVV10 relaxation in a fixed cell, 11 runs (68 atoms, 80 k-points): from 15 s (1 step) to 2.6 min (9 steps) on 16 vCPUs, summing to 16 min.", "r²SCAN+rVV10 single point with band energies, 3 runs (68 atoms, bands at 36 k-points): from 19 s (18 k-points) to 24 s (24 k-points) on 16 vCPUs (Intel Xeon), summing to 65 s.", "Together these used 4.5 vCPU-hours."]}}